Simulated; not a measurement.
{"formula": "CoRhIr2", "space_group": "Cm", "property": "magnetic ground state among collinear orders", "method": {"name": "r²SCAN", "program": "dft", "known_error": "On metals of V to Ni other than oxides and halides in our tests, it told rightly whether a magnet has a net moment or is an antiferromagnet in 82 of 96, made strong magnets' net moments 14% too large on average, and gave moments to 13 of 22 that have no magnetic order. Its competing phases and elements may have used any of our builds. Put on one zero, their energies agreed within 0.13 meV per atom in nine of ten, but about one magnetic run in fifty ended in another state."}, "notes": ["The moments are spins alone, and a site's is that within a sphere whose radius is about 0.4 of its atom's shortest bond.", "A label such as Ir1 counts that element's sites, in the structure's order.", "The values with spin–orbit coupling rest on a further run, with no atom moved and the spins started along c. All the others leave it out.", "r²SCAN puts the magnetic metals Cr, Fe and Co too low in energy beside many of their compounds, so one that has been made can seem unstable, most of all where that element is among its competing phases.", "Plain r²SCAN's moments in the antiferromagnetic metals that we tested were about right where the measured ones are large, but 1 to 2 μB too high where those are about 2 μB or less. Plain r²SCAN also gives moments, small or large, to many metals that have no magnetic order."], "caution": "Some of these results are doubtful; see the notes after them.", "values": {"magnetic_order": "antiferromagnetic", "kind_of_order_is_decided_in_this_method": true, "net_moment_μB_per_formula_unit": 0.0, "site_moments_μB": {"Co": [2.0, -2.0], "Rh": [0.08, -0.08], "Ir1": [0.04, -0.04], "Ir2": [0.05, -0.05]}, "with_spin_orbit": {"sizes_of_spin_moments_μB": {"Co": 1.98}}, "without_it_on_the_same_k_points": {"sizes_of_spin_moments_μB": {"Co": 2.0}}, "list_of_orders": [{"order": "the ground state's order (spins opposed in none of the Co–Co pairs at 2.68 Å and 2/3 at 4.61 Å)", "energy_meV_per_magnetic_atom": -54}, {"order": "spins opposed in none of the Co–Co pairs at 2.68 Å and 1/3 at 4.61 Å", "energy_meV_per_magnetic_atom": -49}, {"order": "spins opposed in none of the Co–Co pairs at 2.68 Å and all at 4.61 Å", "energy_meV_per_magnetic_atom": -31}, {"order": "parallel spins", "energy_meV_per_magnetic_atom": 0}, {"order": "spins opposed in all of the Co–Co pairs at 2.68 Å and 1/3 at 4.61 Å", "energy_meV_per_magnetic_atom": 40}]}, "structure": {"cell": {"a": 8.821, "b": 2.685, "c": 4.597, "beta": 100.29}, "sites": [["Co", "2a", 0, 0, 0], ["Rh", "2a", 0.2497, 0, 0.7592], ["Ir", "2a", 0.4975, 0, 0.497], ["Ir", "2a", 0.7483, 0, 0.2543]], "relaxed_in": "r²SCAN", "starting_structure": "a calculated one from the Alexandria database"}, "ground_state": {"method": "r²SCAN", "program": "dft", "energy_above_hull_meV_per_atom": 27}, "notes_on_the_results": {"notes": ["By their coarse meshes of k-points, the list's energies can be several meV off.", "Spins are parallel out to 2.68 Å, and opposed in 2/3 of the Co–Co pairs at 4.61 Å and in all at 5.32 Å. The spins form (1 0 −1) layers 2.2 Å apart, two up and two down.", "This is the lowest state found from 11 collinear starts. The list's distances and energies, per Co, are from rougher runs with fewer k-points, on the structure relaxed from parallel spins. With the two compared states relaxed and with the full k-points, this state lies 59 meV per Co below parallel spins. The list leaves out further states, from +8.8 up."]}}